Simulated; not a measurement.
{"material": "PtSn₂ on F-terminated diamond(111)", "family": "contacts to diamond", "design": {"semiconductor": "diamond", "face": "(111)", "contact": "PtSn2", "termination": "F"}, "name": "PtSn₂ on F-terminated diamond(111)", "semiconductor": "diamond", "semiconductor_face": "(111)", "contact": "PtSn2", "contact_structure": "relaxed from COD 1539835", "contact_space_group": "Fm-3m", "spin": "none, so any magnetic order is left out", "terminating_element": "F", "segregated_element": null, "method": "Periodic cells of alternating semiconductor and contact, each with two interfaces and its own orientation of the contact, which takes the strain. The learned potential PET-MAD chose each cell's endings and arrangement. Our DFT code then relaxed all but the semiconductor's middle in r²SCAN (PAW, 480 eV). A barrier joins r²SCAN's Fermi level to the bulk's HSE06 band edges through the electrostatic potential in that middle, with spin–orbit coupling in the valence edge. It and the interface energy are means of the cell's two interfaces. The interface energy is against the bulk semiconductor and the strained contact, whose strain energy is the learned potential's, at the chemical potentials given, which are in the middle of any range that is left free, and against the pure element for any added atoms. That with no reservoir has each cell at the potentials that favour it least, of those that the two crystals allow. A relaxation has settled once its forces are under 0.12 eV/Å and the next step promises under 0.03 eV, or once they are under 0.35 eV/Å and two steps have gained under 0.03 eV.", "check_against_measurements": {"summary": "This method failed its comparison with measurements on such contacts. Against published hole barriers of 38 contacts on bare or terminated diamond, it was 0.62 eV off (root mean square), and 0.31 eV too high on average. The difference between two contacts or terminations was 0.66 eV off, which ties with the 0.67 eV of predicting none. Compounds and interface energies are unchecked. That comparison came before terminated faces were made to keep their order, and a rerun of most of those cases was no better. The calculated gap is 5.30 eV, against a measured 5.47 (as quoted by Baumann and Nemanich, Journal of Applied Physics 83, 2072, 1998). So these values are this method's, and aren't known to be a real contact's.", "properties": {}}, "notes": ["with one cell, the barrier is that of the arrangement found, and another search could give a different one", "the interface energy includes the added atoms' binding, against their own gas or crystal, so it can be negative", "every interface is clean and at 0 K; the search lets the outer 3 to 4 Å of each crystal mix, which for a reactive metal can take up most or all of the contact, as that may be only 11 Å thick", "the search is short and can miss the lowest arrangement, and the barriers have no image lowering or band bending", "the k-mesh is shifted to leave out the zone's centre, so states at a band's very edge aren't sampled; a negative barrier means that the Fermi level lies in the band, and its size is rough", "VASP supplied the band edges' small steps from the k-mesh to the true extrema, and the spin–orbit shift", "each face has one terminating atom for each of its outer atoms, and the search favoured arrangements that keep that layer on it under the contact"], "electron_barrier_eV": 0.79, "hole_barrier_eV": 4.51, "hse06_band_gap_eV": 5.3, "interface_energy_J_per_m2": -5.2, "interface_energy_with_no_reservoir_J_per_m2": -5.2, "values_are": "means over the cells", "cells_without_a_result": 0, "barrier_standard_error_eV": 0.23, "barrier_standard_error_is": "from the 0.23 eV by which such a contact's cells usually scatter", "chemical_potentials_against_the_elements_eV": {"C": 0.0, "Pt": -0.78, "Sn": -0.39}, "cells": [{"contact_face": "(111)", "contact_strains_percent": [-4.8, -4.8], "area_angstrom2": 32.9, "formula": "C132F12Pt8Sn16", "electron_barrier_eV": 0.79, "hole_barrier_eV": 4.51, "interface_energy_J_per_m2": -5.2, "k_mesh": [6, 4, 1], "largest_force_eV_per_angstrom": 0.11, "relaxation_settled": true, "thickest_mixed_layer_angstrom": 0.0, "contact_atoms": 24, "contact_atoms_over_3.6_angstrom_from_the_semiconductors": 24, "structure_from_the_learned_potential": {"lattice_angstrom": [[0.0, 4.361, 0.0], [-7.553, 0.0, 0.0], [1.226, 2.13, 43.6]], "species": ["Sn", "Sn", "Pt", "Pt", "Sn", "Sn", "F", "F", "F", "F", "F", "F", "C", "C", "C", "C", "C", "C", "C", "C", "C", "C", "C", "C", "C", "C", "C", "C", "C", "C", "C", "C", "C", "C", "C", "C", "C", "C", "C", "C", "C", "C", "C", "C", "C", "C", "C", "C", "C", "C", "C", "C", "C", "C", "C", "C", "C", "C", "C", "C", "C", "C", "C", "C", "C", "C", "C", "C", "C", "C", "C", "C", "C", "C", "C", "C", "C", "C", "C", "C", "C", "C", "C", "C", "C", "C", "C", "C", "C", "C", "C", "C", "C", "C", "C", "C", "C", "C", "C", "C", "C", "C", "C", "C", "C", "C", "C", "C", "C", "C", "C", "C", "C", "C", "C", "C", "C", "C", "C", "C", "C", "C", "C", "C", "C", "C", "C", "C", "C", "C", "C", "C", "C", "C", "C", "C", "C", "C", "C", "C", "C", "C", "C", "C", "F", "F", "F", "F", "F", "F", "Sn", "Sn", "Pt", "Pt", "Sn", "Sn", "Sn", "Sn", "Pt", "Pt", "Sn", "Sn", "Sn", "Sn", "Pt", "Pt", "Sn", "Sn"], "cartesian_positions_angstrom": [[0.02, 2.928, -16.9], [-3.756, 0.748, -16.9], [-2.497, 2.927, -15.954], [-6.274, 0.747, -15.954], [-5.016, 2.926, -14.823], [-1.24, 0.746, -14.823], [-3.777, 2.172, -11.888], [-5.044, 0.004, -11.89], [-1.253, 2.184, -11.892], [-7.542, 0.0, -11.891], [-6.295, 2.182, -11.884], [-2.526, 4.366, -11.887], [-5.042, -0.002, -10.513], [-7.547, 0.003, -10.511], [-3.782, 2.184, -10.509], [-1.253, 2.185, -10.51], [-6.293, 2.182, -10.506], [-2.517, 0.001, -10.509], [-5.037, 2.91, -10.014], [-7.549, 2.912, -10.012], [-2.517, 2.906, -10.014], [-6.291, 0.73, -10.011], [-1.255, 0.727, -10.011], [-3.78, 0.727, -10.015], [0.0, 2.912, -8.465], [-5.036, 2.909, -8.467], [-6.292, 0.726, -8.466], [-2.518, 2.908, -8.465], [-1.26, 0.724, -8.464], [-3.777, 0.724, -8.462], [-5.036, 1.454, -7.952], [-7.553, 1.452, -7.956], [-1.259, 3.635, -7.949], [-6.294, 3.636, -7.953], [-3.777, 3.631, -7.95], [-2.515, 1.452, -7.954], [-5.034, 1.456, -6.413], [-6.295, 3.634, -6.418], [-1.259, 3.634, -6.413], [-3.775, 3.634, -6.416], [-0.003, 1.453, -6.414], [-2.514, 1.454, -6.414], [0.001, -0.002, -5.9], [-6.295, 2.181, -5.901], [-1.258, 2.183, -5.9], [-5.035, -0.001, -5.9], [-2.518, -0.002, -5.902], [-3.774, 2.181, -5.901], [-1.258, 2.18, -4.364], [0.003, 4.358, -4.364], [-6.294, 2.18, -4.361], [-2.519, -0.001, -4.366], [-5.039, -0.001, -4.361], [-3.779, 2.177, -4.363], [-3.778, 0.723, -3.85], [-5.035, 2.909, -3.846], [-1.259, 0.721, -3.851], [-2.519, 2.907, -3.849], [-6.295, 0.726, -3.85], [-7.552, 2.907, -3.844], [-3.777, 0.727, -2.313], [-5.036, 2.907, -2.313], [-1.259, 0.727, -2.313], [-2.518, 2.907, -2.313], [-6.294, 0.727, -2.313], [-7.553, 2.907, -2.313], [-2.518, 1.454, -1.799], [-3.777, 3.634, -1.799], [0.0, 1.454, -1.799], [-1.259, 3.634, -1.799], [-5.036, 1.454, -1.799], [-6.294, 3.634, -1.799], [-2.518, 1.454, -0.257], [-3.777, 3.634, -0.257], [0.0, 1.454, -0.257], [-1.259, 3.634, -0.257], [-5.036, 1.454, -0.257], [-6.294, 3.634, -0.257], [-1.259, 2.18, 0.257], [-2.518, 4.361, 0.257], [-6.294, 2.18, 0.257], [0.0, 4.361, 0.257], [-3.777, 2.18, 0.257], [-5.036, 4.361, 0.257], [-1.259, 2.18, 1.799], [-2.518, 4.361, 1.799], [-6.294, 2.18, 1.799], [0.0, 4.361, 1.799], [-3.777, 2.18, 1.799], [-5.036, 4.361, 1.799], [0.0, 2.907, 2.313], [-1.259, 0.727, 2.313], [-5.036, 2.907, 2.313], [-6.294, 0.727, 2.313], [-2.518, 2.907, 2.313], [-3.777, 0.727, 2.313], [0.002, 2.905, 3.846], [-1.257, 0.721, 3.848], [-5.033, 2.91, 3.849], [-6.292, 0.728, 3.851], [-2.515, 2.904, 3.847], [-3.772, 0.727, 3.85], [0.0, 1.452, 4.361], [-3.771, 3.634, 4.362], [-6.296, 3.634, 4.36], [-5.031, 1.456, 4.359], [-2.515, 1.45, 4.364], [-1.256, 3.63, 4.365], [0.006, 1.45, 5.9], [-3.774, 3.636, 5.898], [-6.286, 3.628, 5.898], [-5.028, 1.454, 5.896], [-2.515, 1.454, 5.904], [-1.255, 3.633, 5.901], [-6.288, 2.176, 6.415], [-1.254, 2.181, 6.416], [-3.774, 2.183, 6.413], [0.007, -0.006, 6.413], [-5.033, 4.364, 6.413], [-2.513, -0.002, 6.412], [-1.258, 2.175, 7.952], [-6.284, 2.18, 7.952], [0.008, 4.359, 7.954], [-3.768, 2.176, 7.948], [-5.03, -0.004, 7.951], [-2.512, -0.001, 7.952], [-2.512, 2.904, 8.463], [-1.253, 0.721, 8.464], [0.004, 2.904, 8.46], [-3.773, 0.724, 8.464], [-5.026, 2.903, 8.463], [-6.284, 0.725, 8.463], [-2.511, 2.904, 10.009], [-3.772, 0.724, 10.015], [0.001, 2.905, 10.013], [-5.03, 2.908, 10.01], [-1.254, 0.724, 10.015], [-6.29, 0.724, 10.012], [-5.032, 1.455, 10.507], [-3.769, 3.629, 10.504], [-2.513, 1.453, 10.511], [0.005, 1.45, 10.51], [-6.291, 3.631, 10.508], [-1.256, 3.634, 10.51], [-5.019, 1.454, 11.885], [-3.776, 3.629, 11.886], [0.001, 1.457, 11.888], [-6.28, 3.623, 11.888], [-2.509, 1.446, 11.89], [-1.252, 3.633, 11.89], [-6.296, 0.695, 14.768], [-2.52, 2.876, 14.769], [-5.038, 2.875, 15.897], [-1.261, 0.695, 15.897], [-7.556, 2.875, 16.843], [-3.78, 0.694, 16.843], [-1.265, 0.695, 18.708], [-5.042, 2.876, 18.708], [-7.56, 2.876, 19.791], [-3.783, 0.695, 19.791], [-2.526, 2.875, 20.847], [-6.303, 0.695, 20.847], [-7.563, 2.875, 22.695], [-3.786, 0.695, 22.695], [-6.304, 0.694, 23.751], [-2.527, 2.875, 23.751], [-1.27, 0.694, 24.836], [-5.047, 2.874, 24.836]]}, "structure_relaxed_in_r2scan": {"lattice_angstrom": [[0.0, 4.361, 0.0], [-7.553, 0.0, 0.0], [1.236, 2.121, 44.362]], "species": ["Sn", "Sn", "Pt", "Pt", "Sn", "Sn", "F", "F", "F", "F", "F", "F", "C", "C", "C", "C", "C", "C", "C", "C", "C", "C", "C", "C", "C", "C", "C", "C", "C", "C", "C", "C", "C", "C", "C", "C", "C", "C", "C", "C", "C", "C", "C", "C", "C", "C", "C", "C", "C", "C", "C", "C", "C", "C", "C", "C", "C", "C", "C", "C", "C", "C", "C", "C", "C", "C", "C", "C", "C", "C", "C", "C", "C", "C", "C", "C", "C", "C", "C", "C", "C", "C", "C", "C", "C", "C", "C", "C", "C", "C", "C", "C", "C", "C", "C", "C", "C", "C", "C", "C", "C", "C", "C", "C", "C", "C", "C", "C", "C", "C", "C", "C", "C", "C", "C", "C", "C", "C", "C", "C", "C", "C", "C", "C", "C", "C", "C", "C", "C", "C", "C", "C", "C", "C", "C", "C", "C", "C", "C", "C", "C", "C", "C", "C", "F", "F", "F", "F", "F", "F", "Sn", "Sn", "Pt", "Pt", "Sn", "Sn", "Sn", "Sn", "Pt", "Pt", "Sn", "Sn", "Sn", "Sn", "Pt", "Pt", "Sn", "Sn"], "cartesian_positions_angstrom": [[0.111, 2.935, -17.419], [-3.663, 0.754, -17.418], [-2.41, 2.935, -16.508], [-6.187, 0.754, -16.509], [-4.993, 2.935, -15.32], [-1.219, 0.755, -15.317], [-3.772, 2.183, -11.89], [-5.029, -0.004, -11.893], [-1.256, 2.184, -11.886], [-7.554, -0.008, -11.888], [-6.294, 2.179, -11.888], [-2.516, 4.353, -11.888], [-5.032, -0.002, -10.53], [-7.553, -0.004, -10.528], [-3.774, 2.178, -10.53], [-1.258, 2.177, -10.526], [-6.294, 2.177, -10.528], [-2.515, -0.003, -10.528], [-5.033, 2.904, -10.027], [-7.552, 2.903, -10.026], [-2.516, 2.905, -10.026], [-6.294, 0.722, -10.026], [-1.258, 0.724, -10.025], [-3.773, 0.725, -10.025], [0.001, 2.904, -8.478], [-5.034, 2.904, -8.478], [-6.292, 0.724, -8.479], [-2.516, 2.904, -8.48], [-1.257, 0.724, -8.478], [-3.775, 0.724, -8.477], [-5.034, 1.451, -7.964], [-7.551, 1.45, -7.964], [-1.258, 3.631, -7.965], [-6.293, 3.631, -7.965], [-3.774, 3.631, -7.964], [-2.516, 1.451, -7.965], [-5.034, 1.452, -6.423], [-6.292, 3.631, -6.423], [-1.257, 3.631, -6.424], [-3.776, 3.631, -6.423], [0.002, 1.451, -6.423], [-2.516, 1.451, -6.423], [0.002, -0.003, -5.91], [-6.292, 2.178, -5.909], [-1.257, 2.178, -5.909], [-5.034, -0.002, -5.911], [-2.516, -0.003, -5.909], [-3.775, 2.178, -5.909], [-1.258, 2.178, -4.368], [0.0, 4.359, -4.368], [-6.294, 2.178, -4.368], [-2.517, -0.002, -4.367], [-5.035, -0.001, -4.369], [-3.775, 2.178, -4.367], [-3.776, 0.725, -3.853], [-5.035, 2.905, -3.855], [-1.258, 0.725, -3.853], [-2.516, 2.904, -3.854], [-6.294, 0.725, -3.854], [-7.553, 2.905, -3.854], [-3.777, 0.727, -2.313], [-5.036, 2.907, -2.313], [-1.259, 0.727, -2.313], [-2.518, 2.907, -2.313], [-6.294, 0.727, -2.313], [-7.553, 2.907, -2.313], [-2.518, 1.454, -1.799], [-3.777, 3.634, -1.799], [0.0, 1.454, -1.799], [-1.259, 3.634, -1.799], [-5.036, 1.454, -1.799], [-6.294, 3.634, -1.799], [-2.518, 1.454, -0.257], [-3.777, 3.634, -0.257], [0.0, 1.454, -0.257], [-1.259, 3.634, -0.257], [-5.036, 1.454, -0.257], [-6.294, 3.634, -0.257], [-1.259, 2.18, 0.257], [-2.518, 4.361, 0.257], [-6.294, 2.18, 0.257], [0.0, 4.361, 0.257], [-3.777, 2.18, 0.257], [-5.036, 4.361, 0.257], [-1.259, 2.18, 1.799], [-2.518, 4.361, 1.799], [-6.294, 2.18, 1.799], [0.0, 4.361, 1.799], [-3.777, 2.18, 1.799], [-5.036, 4.361, 1.799], [0.0, 2.907, 2.313], [-1.259, 0.727, 2.313], [-5.036, 2.907, 2.313], [-6.294, 0.727, 2.313], [-2.518, 2.907, 2.313], [-3.777, 0.727, 2.313], [-0.0, 2.908, 3.854], [-1.259, 0.727, 3.854], [-5.035, 2.907, 3.854], [-6.294, 0.726, 3.853], [-2.517, 2.908, 3.853], [-3.776, 0.726, 3.853], [0.0, 1.454, 4.367], [-3.776, 3.634, 4.368], [-6.294, 3.634, 4.368], [-5.035, 1.453, 4.366], [-2.518, 1.454, 4.366], [-1.259, 3.634, 4.368], [-0.0, 1.455, 5.907], [-3.776, 3.634, 5.908], [-6.294, 3.634, 5.908], [-5.035, 1.454, 5.907], [-2.517, 1.454, 5.907], [-1.258, 3.636, 5.908], [-6.294, 2.181, 6.422], [-1.259, 2.182, 6.422], [-3.776, 2.18, 6.422], [0.001, 0.002, 6.422], [-5.035, 4.361, 6.422], [-2.518, 0.001, 6.422], [-1.259, 2.182, 7.961], [-6.293, 2.18, 7.961], [0.001, 4.361, 7.961], [-3.777, 2.18, 7.961], [-5.036, 0.001, 7.961], [-2.517, 0.001, 7.961], [-2.518, 2.908, 8.475], [-1.258, 0.728, 8.475], [0.001, 2.908, 8.475], [-3.776, 0.726, 8.475], [-5.035, 2.908, 8.475], [-6.294, 0.727, 8.476], [-2.517, 2.909, 10.02], [-3.775, 0.728, 10.021], [0.002, 2.907, 10.02], [-5.035, 2.908, 10.021], [-1.258, 0.726, 10.021], [-6.294, 0.729, 10.022], [-5.034, 1.455, 10.524], [-3.776, 3.636, 10.522], [-2.516, 1.456, 10.522], [-0.0, 1.454, 10.524], [-6.293, 3.635, 10.524], [-1.257, 3.634, 10.523], [-5.031, 1.456, 11.887], [-3.778, 3.637, 11.883], [-0.003, 1.453, 11.886], [-6.294, 3.634, 11.886], [-2.518, 1.451, 11.885], [-1.257, 3.636, 11.886], [-6.301, 0.696, 15.103], [-2.525, 2.876, 15.103], [-5.105, 2.877, 16.276], [-1.328, 0.696, 16.276], [-7.628, 2.876, 17.186], [-3.852, 0.696, 17.186], [-1.266, 0.696, 19.039], [-5.043, 2.876, 19.039], [-7.558, 2.876, 20.094], [-3.782, 0.696, 20.093], [-2.524, 2.876, 21.142], [-6.301, 0.696, 21.142], [-7.537, 2.876, 22.973], [-3.761, 0.696, 22.972], [-6.28, 0.696, 24.023], [-2.504, 2.876, 24.022], [-1.242, 0.696, 25.08], [-5.018, 2.876, 25.08]]}}], "run_times": ["structure search with the learned potential PET-MAD (168 atoms): 939 s on 16 vCPUs (AMD EPYC).", "r²SCAN relaxation in our DFT code (168 atoms): 537 s on 16 vCPUs (Intel Xeon).", "r²SCAN single point in our DFT code (168 atoms): 366 s on 16 vCPUs (AMD EPYC)."]}